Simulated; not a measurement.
{"formula": "Tb7MnBr12", "space_group": "R-3", "property": "orbital make-up of the electronic states", "method": {"name": "r²SCAN+rVV10, with Löwdin's projections of the states", "program": "our DFT code", "known_error": "In our tests on 61 crystals, our DFT code and VASP agreed within 0.05 eV on a centre and 1 point on a share nine times in ten, but another choice of orbitals often changes a share by 10 to 60% of itself, and typically moves a centre by 0.1 eV, or by 0.3 for an early metal's d and 0.7 for a metal's p."}, "notes": ["Our DFT code projects the states on free atoms' orbitals, made orthogonal by Löwdin's method, and our own script averages over energy, so counts and shares are approximate.", "A shell's centre is the mean energy of the middle 80% of its filled states, over all its element's atoms, and its marks are the means around their 10% and 90% points. Its count includes its share of the bonds, so a formally empty shell has one too.", "Energies are from the valence-band top, and states are counted down to −12 eV, or −17 for Tb 5d and Br 4p. A shell may have gaps between its marks, so its centre is a mean and needn't be a level. Weight in a distant band can pull a mark far out, and the centre too.", "The shares of the highest filled and the lowest empty state are means over any states that are degenerate with them. Those within 0.3 eV can differ, since a flatter band nearby can outweigh that state.", "The rest of the states lies in shells that aren't named, such as most elements' outer s, or in no orbital, as between the atoms. Most metals' empty p shells aren't projected on, so their neighbours' counts and shares take in part of that weight.", "The d shell of Tb is wide enough to take in part of the neighbours' states, so its weight in the filled states can be too high.", "These states are calculated without spin–orbit coupling, which would split Br 4p.", "The remaining notes are on the crystal's structure and ground state.", "Tb is calculated as trivalent, with its 4f electrons held in the core, so their moment and levels are left out. Its PAW file is pslibrary's, regenerated with an added f projector that was set by agreement with VASP.", "Without a U, the gap in r²SCAN+rVV10 of a compound with moments on an open d shell can be several times too narrow.", "r²SCAN+rVV10 can choose the wrong magnetic order, or give one to a crystal that really has none."], "values": {"filled_shells": {"Tb 5d": {"electrons_per_atom": 1.9, "centre_eV": -2.94, "lower_mark_eV": -6.0, "upper_mark_eV": -0.1}, "Mn 3d": {"electrons_per_atom": 5.5, "centre_eV": -2.49, "lower_mark_eV": -3.0, "upper_mark_eV": -1.2}, "Br 4p": {"electrons_per_atom": 5.3, "centre_eV": -5.21, "lower_mark_eV": -6.2, "upper_mark_eV": -4.2}}, "shares_within_0.3_eV_of_the_valence_band_top_percent": {"Tb 5d": 71, "Br 4p": 8, "Mn 3d": 1, "the rest": 20}, "shares_within_0.3_eV_of_the_conduction_band_bottom_percent": {"Tb 5d": 79, "Br 4p": 11, "Mn 3d": 4, "the rest": 7}, "shares_of_the_highest_filled_state_percent": {"Tb 5d": 70, "Br 4p": 9, "the rest": 21}, "shares_of_the_lowest_empty_state_percent": {"Tb 5d": 81, "Br 4p": 12, "Mn 3d": 1, "the rest": 6}}, "structure": {"cell": {"a": 14.52, "c": 10.101}, "sites": [["Tb", "3a", 0, 0, 0], ["Tb", "18f", 0.0453, 0.1675, 0.3518], ["Mn", "3b", 0, 0, 0.5], ["Br", "18f", 0.0174, 0.5872, 0.1605], ["Br", "18f", 0.0493, 0.179, 0.8427]], "relaxed_in": "r²SCAN+rVV10", "starting_structure": "a calculated one from the Materials Project"}, "ground_state": {"method": "r²SCAN+rVV10", "program": "our DFT code", "energy_above_hull_meV_per_atom": 23, "magnetic_order_without_4f_moments": "antiferromagnetic"}, "run_times": {"this_property": ["Our DFT code, r²SCAN+rVV10 single point with density of states (40 atoms, 3×3×3 k-mesh, 6×6×6 k-mesh for the density of states, spin-polarised): 4.8 min on 16 vCPUs (AMD EPYC)."]}}